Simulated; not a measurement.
{"material": "amorphous In₆₃Ga₂₉Sn₈ oxide", "family": "amorphous oxide semiconductors", "design": {"base": "In", "second": "Ga", "second_percent": 29, "third": "Sn", "third_percent": 8, "fourth": null, "fourth_percent": 0}, "nominal_atomic_percent": {"Ga": 11.42, "In": 24.8, "O": 60.63, "Sn": 3.15}, "method": "One cell of this glass, which learned potentials quenched from the melt and DFT then relaxed. One cell's values scatter about the glass's. Springs kept the hot anions from pairing. So fast a quench leaves more disorder than a real glass has, and the composition may really crystallise or unmix. VASP then calculated the cells in r²SCAN+rVV10 at one k-point, without spin. A cell counts as relaxed if no force is over 0.15 eV/Å. A learned potential proposes how the ions follow a strain or a field, and directions in which it slides are pinned. That can leave one cell's modulus a fifth too high. The moduli are Voigt's averages, an upper bound. Neighbours are counted within 1.32 times the cation's usual distance to its three nearest anions, and their means are over the cations. The mean bond length averages each kind of bond's median. The formation energy is from the elements' crystals and molecules, whose runs had their own cutoff and k-meshes, with no correction. The electrons' responses are plain r²SCAN's. ε∞ is from our DFT code, by perturbation theory on a 3×3×3 mesh, with the cells as VASP had relaxed them. The ions' part of κ is VASP's, with Born charges from a finite field at one k-point. The spectrum is VASP's, of independent electrons on a 3×3×3 mesh, with the empty bands raised by HSE06's shift. Tauc's line is fitted where α is 30,000 to 200,000 per cm, and no gap is given where it ends well below the cells' lowest transitions. The index is at 633 nm, from our DFT code's ε∞, with that spectrum's dispersion.", "check_against_measurements": {"summary": "Against measurements on dense films and bulk glasses of oxides and oxynitrides, this method's mean error, and its root-mean-square error in a change, were: density 1% low and 5% (45 cases); Young's modulus 18% low and 21% (29 cases); index 1% high and 3% (34 cases); dielectric constant κ 3% low and 37% (76 cases); Tauc gap 13% low and 23% (31 cases, and 1 with no value). Over amorphous materials of all sorts, they were 1% high and 2% for 50 bond lengths, and 1% high and 13% for 53 coordination numbers. No formation energy or thermal conductivity was compared. Those cases had ε∞ from VASP's finite field at one k-point, so the index and κ with our DFT code's ε∞ haven't been compared with measurements.", "properties": {"density": {"bar": "met", "least_change_taken_as_resolved": "12%"}, "Young's modulus": {"bar": "missed, with an error in a change of 21% (23% among films), against a bar of 11% and 64% for predicting no change", "least_change_taken_as_resolved": "26%"}, "refractive index": {"bar": "missed, with an error in a change of 4.1% among films, against a bar of 3.5% and 19% for predicting no change", "least_change_taken_as_resolved": "7%"}, "dielectric constant κ": {"bar": "missed, with an error in a change of 37% (45% among films), against a bar of 15% and 90% for predicting no change", "least_change_taken_as_resolved": "57%"}, "mean bond length": {"bar": "missed, with an error in a change of 2.7% among films, against a bar of 2% and 22% for predicting no change", "least_change_taken_as_resolved": "4%"}, "mean coordination number": {"bar": "missed, with an error in a change of 13% (15% among films), against a bar of 10% and 69% for predicting no change", "least_change_taken_as_resolved": "17%"}}}, "atoms_in_the_cell": {"Ga": 11, "In": 25, "O": 60, "Sn": 3}, "density_g_per_cm3": 6.437, "youngs_modulus_gpa": 127.482, "mean_coordination": 5.385, "mean_bond_length_angstrom": 2.087, "formation_energy_ev_per_atom": -1.849, "static_dielectric_constant": 13.19, "refractive_index": 2.11, "bulk_modulus_gpa": 119.932, "shear_modulus_gpa": 48.185, "electronic_dielectric_constant": 4.224, "hse06_gap_between_levels_at_gamma_ev": 2.329, "failures": [], "structure_from_the_learned_potential": {"cubic_cell_side_angstrom": 10.874, "positions_angstrom": {"Ga": [[7.321, 0.221, 8.919], [2.547, 6.939, 4.725], [5.863, 5.342, 7.972], [1.175, 10.026, 5.107], [7.157, 9.607, 6.422], [10.697, 6.231, 3.862], [8.258, 6.408, 6.1], [3.234, 1.682, 3.214], [4.192, 8.318, 7.476], [1.464, 0.752, 0.721], [5.148, 2.592, 8.399]], "In": [[8.161, 2.372, 6.464], [5.58, 5.443, 0.534], [2.714, 4.728, 2.548], [0.393, 7.208, 7.253], [2.978, 5.248, 7.446], [10.787, 4.23, 6.352], [5.96, 6.831, 3.617], [10.588, 1.705, 9.182], [3.737, 8.93, 10.846], [8.591, 1.382, 0.977], [6.61, 9.131, 1.53], [4.956, 1.336, 0.338], [8.729, 4.567, 9.117], [2.521, 1.713, 6.395], [5.151, 3.787, 5.221], [6.808, 1.096, 3.434], [9.977, 9.361, 10.396], [8.844, 6.736, 1.231], [4.241, 9.773, 4.593], [0.951, 6.636, 10.404], [1.42, 8.381, 2.171], [10.725, 3.888, 0.999], [2.856, 3.533, 10.408], [1.514, 10.02, 8.194], [8.143, 4.321, 3.527]], "O": [[4.544, 2.279, 6.67], [10.518, 8.086, 3.672], [9.416, 5.349, 4.94], [4.904, 7.063, 8.642], [6.943, 5.538, 9.846], [5.22, 8.678, 3.088], [0.645, 10.776, 10.055], [4.756, 5.315, 6.474], [1.53, 6.388, 3.074], [1.377, 5.75, 8.553], [8.881, 2.441, 2.833], [3.373, 9.343, 8.796], [2.335, 10.039, 1.261], [8.115, 8.267, 10.729], [3.982, 6.069, 3.864], [1.068, 2.441, 10.6], [10.412, 10.681, 4.33], [7.183, 6.649, 7.598], [0.95, 6.093, 5.496], [0.947, 1.056, 7.606], [8.12, 10.501, 2.191], [6.552, 1.878, 1.521], [3.056, 1.702, 1.388], [4.192, 4.148, 1.084], [0.449, 9.157, 6.563], [6.948, 2.805, 4.723], [1.647, 4.901, 0.585], [2.89, 7.349, 6.572], [10.743, 0.896, 1.701], [1.89, 3.672, 6.602], [9.866, 5.623, 10.553], [7.38, 10.411, 4.697], [8.852, 0.247, 9.977], [6.949, 5.498, 2.104], [2.799, 10.483, 6.111], [6.918, 9.363, 8.394], [9.977, 2.582, 5.3], [7.747, 0.476, 7.138], [6.85, 3.685, 7.714], [9.258, 2.958, 10.624], [2.584, 7.398, 0.607], [5.589, 7.556, 0.313], [0.883, 3.372, 2.814], [1.77, 1.128, 4.279], [5.381, 10.192, 0.235], [3.65, 3.334, 3.879], [9.621, 3.087, 7.891], [5.356, 9.011, 6.198], [4.716, 0.689, 3.701], [6.333, 1.609, 9.484], [7.861, 7.887, 2.795], [3.76, 1.864, 9.547], [0.318, 8.269, 9.077], [9.779, 5.306, 2.417], [8.365, 8.276, 5.711], [9.638, 5.8, 7.415], [10.624, 7.989, 0.939], [4.415, 4.346, 8.963], [2.331, 8.802, 4.114], [6.907, 5.565, 4.926]], "Sn": [[8.927, 9.297, 3.907], [10.733, 1.757, 3.581], [6.727, 7.625, 9.384]]}}, "structure_relaxed_by_dft": {"cubic_cell_side_angstrom": 10.852, "positions_angstrom": {"Ga": [[7.293, 0.22, 8.913], [2.544, 6.924, 4.719], [5.852, 5.336, 7.956], [1.169, 10.012, 5.093], [7.142, 9.584, 6.411], [10.674, 6.214, 3.856], [8.238, 6.396, 6.091], [3.22, 1.682, 3.205], [4.183, 8.312, 7.463], [1.467, 0.75, 0.715], [5.138, 2.584, 8.374]], "In": [[8.151, 2.366, 6.449], [5.556, 5.428, 0.536], [2.716, 4.717, 2.534], [0.37, 7.196, 7.241], [2.967, 5.252, 7.433], [10.777, 4.214, 6.355], [5.948, 6.83, 3.612], [10.555, 1.695, 9.156], [3.743, 8.913, 10.825], [8.569, 1.377, 0.972], [6.599, 9.126, 1.522], [4.943, 1.351, 0.335], [8.706, 4.557, 9.104], [2.534, 1.703, 6.393], [5.149, 3.799, 5.204], [6.783, 1.104, 3.437], [9.963, 9.344, 10.388], [8.818, 6.717, 1.228], [4.232, 9.753, 4.578], [0.948, 6.615, 10.387], [1.433, 8.358, 2.164], [10.697, 3.873, 1.004], [2.838, 3.528, 10.366], [1.511, 9.997, 8.173], [8.124, 4.307, 3.52]], "O": [[4.555, 2.267, 6.637], [10.5, 8.076, 3.67], [9.389, 5.323, 4.936], [4.878, 7.044, 8.64], [6.927, 5.52, 9.83], [5.191, 8.666, 3.059], [0.654, 10.747, 10.03], [4.741, 5.322, 6.458], [1.535, 6.374, 3.065], [1.35, 5.708, 8.54], [8.873, 2.444, 2.815], [3.371, 9.34, 8.787], [2.354, 10.017, 1.264], [8.105, 8.254, 10.703], [3.985, 6.053, 3.858], [1.053, 2.444, 10.563], [10.373, 10.668, 4.325], [7.165, 6.661, 7.592], [0.947, 6.073, 5.494], [0.938, 1.06, 7.58], [8.125, 10.469, 2.177], [6.539, 1.872, 1.525], [3.046, 1.705, 1.373], [4.194, 4.1, 1.071], [0.431, 9.141, 6.547], [6.939, 2.802, 4.714], [1.648, 4.89, 0.595], [2.867, 7.344, 6.572], [10.723, 0.887, 1.697], [1.906, 3.661, 6.581], [9.845, 5.609, 10.536], [7.349, 10.388, 4.679], [8.838, 0.244, 9.955], [6.927, 5.475, 2.105], [2.812, 10.452, 6.117], [6.865, 9.345, 8.38], [9.958, 2.581, 5.285], [7.74, 0.473, 7.128], [6.843, 3.682, 7.678], [9.221, 2.956, 10.601], [2.593, 7.372, 0.6], [5.582, 7.541, 0.326], [0.894, 3.354, 2.81], [1.765, 1.106, 4.278], [5.393, 10.186, 0.203], [3.651, 3.336, 3.866], [9.604, 3.084, 7.875], [5.353, 8.956, 6.159], [4.707, 0.686, 3.685], [6.339, 1.641, 9.482], [7.838, 7.866, 2.797], [3.739, 1.845, 9.506], [0.313, 8.245, 9.063], [9.759, 5.291, 2.413], [8.367, 8.266, 5.704], [9.605, 5.786, 7.416], [10.604, 7.972, 0.947], [4.396, 4.335, 8.942], [2.325, 8.789, 4.105], [6.883, 5.554, 4.923]], "Sn": [[8.906, 9.283, 3.892], [10.712, 1.755, 3.577], [6.707, 7.61, 9.374]]}}, "run_times": ["melt and quench on the learned potential PET-MAD-S 1.6, 6 runs (99 to 102 atoms): 10,693 to 14,836 s each on 4 vCPUs (AMD EPYC).", "r²SCAN response to a field in our DFT code, 4 runs (99 atoms): 27 to 30 s each on one H100."]}